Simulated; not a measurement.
{"step": "NH* → H* + N*", "face": "CoSi(100)", "about": "Part of a network of reactions for the thermal atomic layer deposition of CoSi on itself. The slab was cut from the crystal at rev-vdW-DF2's lattice (a = 4.419 Å), and is 7.5 Å thick, with its lowest 50% of atoms held and Co and Si outermost. In rev-vdW-DF2 it had the lowest surface energy, by only 1 to 3%, of 29 endings of 6 low-index faces that aren't polar, each in its smallest cell, at chemical potentials midway between those of the film's equilibria with its two neighbouring solids. In rev-vdW-DF2's tests of this slab with Cl, CO and an adatom, a finer k-mesh than the energies' moved an energy of adsorption by up to 0.008 eV (0.5%), a wider cell (where the site was the same) by 0.005 eV (0.3%), and more held layers by 0.01 eV (0.7%), where the percentages are of those energies' mean size. The clean slab has no moment in rev-vdW-DF2, but r²SCAN+rVV10 has a magnetic state that is 20 meV an atom lower, which isn't used.", "method": "Plane-wave PAW DFT in our DFT code. rev-vdW-DF2 made the structures and vibrations, from starts that learned potentials proposed, and r²SCAN+rVV10, optB88-vdW and RPBE are single points on those structures. optB88-vdW is close kin to rev-vdW-DF2, so their agreement shows little, and RPBE has no dispersion, so it binds large fragments too weakly. A star marks what is adsorbed. Each fragment is alone in its cell on a clean face, where a film that grows is crowded and rough. Energies are electronic, with no zero-point energy unless they say so. The slab is Co48Si48, with its lowest 48 atoms held, in a cell of 1.17 nm² by 22.5 Å, with a dipole correction. Its k-mesh is 2×2 shifted for structures and 3×3 for energies, which are extrapolated from a Gaussian smearing of 0.2 eV. Each energy had a search for lower electronic states. rev-vdW-DF2's also tested for a magnet, and the other methods have spin only where it found one. Wavenumbers are with the slab held still, so by the reduced mass the stretch of a bond to one of its atoms is too low, by up to about half where that atom is much the lighter. Reactants and products are each at their lowest found, and apart, from runs that aren't among those timed here. Atoms count as bonded within 1.22 times the sum of their covalent radii plus 0.1 Å, and hollows of different stacking aren't told apart.", "search": "The learned potential PET-MAD began 18 scans and 40 guesses with the bonds half made, and refined the lowest, which it also tried at 24 other places. Another learned potential climbed from 32 copies of the lowest tops. DFT tried 2 of the lowest paths, and a lower one may exist. Moves between sites and conformers are taken to be faster than the step. One calculator jumped between all these structures, which is the likely cause of any warning on its trajectory's energy.", "known_errors": ["Against 15 barriers of small molecules on Ru, Rh, Ir and NiAl, derived from measurements (three are those of functionals that match molecular beams, one of them RPBE), the mean absolute error was 0.41 eV (46% of the mean size) in rev-vdW-DF2, 0.50 (55%) in r²SCAN+rVV10, 0.35 (39%) in optB88-vdW and 0.16 (18%) in RPBE. On average rev-vdW-DF2 put the 7 from the gas 0.56 eV (77%) too low, the 5 splittings on the surface 0.29 eV (31%) too low and the 3 recombinations 0.28 eV (22%) too high. In rev-vdW-DF2, 29 differences between them of over 0.2 eV (0.87 on average) were 58% off, and 86% had the right sign. So rev-vdW-DF2 missed our pass mark (0.2 eV and 25%, with differences under 50% off and 85% right in sign). RPBE met it. Trends between faces are barely tested. No measured case had a halogen, a precursor or a large ligand, or was on Mo or a silicide.", "A random 162 steps were searched again on PET-MAD alone, about three times as hard and from another seed. In rev-vdW-DF2 its top was over 0.1 eV lower (about 14% of a typical barrier) in 24, and that much higher in 11. Only 10 of the lower ones were converged saddles that lead to the products, and those were at most 0.5 eV lower.", "As a test of the program alone, VASP made r²SCAN+rVV10 single points on the same structures for 1099 steps of smaller fragments without spin. Its barriers differed from our DFT code's by a mean 0.004 eV (0.6% of their mean size), and by at most 0.03."], "outcome": "The top is a saddle that was converged on DFT's forces, with a negative curvature along its mode. DFT relaxations from its two sides gave the structures before and after it. Those could stop at 0.05 eV/Å, so either may be a shelf and no true minimum.", "top_above_the_reactants_eV": {"rev-vdW-DF2": 1.41, "r²SCAN+rVV10": 1.45, "optB88-vdW": 1.44, "RPBE": 1.49, "range": "0.08 eV, 6% of their mean size (0.04 eV without RPBE)"}, "reaction_energy_eV": {"rev-vdW-DF2": 0.68, "r²SCAN+rVV10": 0.58, "optB88-vdW": 0.68, "RPBE": 0.69, "range": "0.11 eV, 17% of their mean size (0.10 eV without RPBE)", "signs": "agree"}, "rates": {"about": "By transition-state theory, at kT/h over the highest in free energy of the top and the two sides, with no tunnelling, diffusion or count of equivalent paths. Where two fragments meet, a constant is per site, and is to be multiplied by both coverages. The adsorbate's atoms vibrate harmonically on a rigid slab, with imaginary modes and those under 50 cm⁻¹ raised to that, which understates the entropy of what is loosely bound.", "°C": [200, 300, 400], "forward": {"rev-vdW-DF2_zero_point_change_to_the_top_eV": -0.17, "rev-vdW-DF2_prefactor_over_the_top_at_300_°C_per_s": "1.2e+13", "log10_rate_constant_per_s": {"rev-vdW-DF2": [-0.2, 2.2, 3.9], "r²SCAN+rVV10": [-0.6, 1.8, 3.6], "optB88-vdW": [-0.5, 1.9, 3.6], "RPBE": [-1.1, 1.4, 3.2], "range": [0.9, 0.8, 0.7], "range_without_RPBE": [0.4, 0.4, 0.3]}}, "backward": {"rev-vdW-DF2_zero_point_change_to_the_top_eV": -0.04, "rev-vdW-DF2_prefactor_over_the_top_at_300_°C_per_s": "8.9e+12", "log10_rate_constant_per_s": {"rev-vdW-DF2": [5.6, 6.9, 7.8], "r²SCAN+rVV10": [4.0, 5.6, 6.8], "optB88-vdW": [5.2, 6.6, 7.6], "RPBE": [4.7, 6.2, 7.3], "range": [1.6, 1.3, 1.0], "range_without_RPBE": [1.6, 1.3, 1.0]}}}, "in_rev-vdW-DF2": {"apart": {"NH*": "N to 1 Co and 2 Si", "H*": "H to 1 Co and 1 Si", "N*": "N to 1 Co and 2 Si"}, "along_the_path": {"before": {"eV_against_the_top_on_the_structures_mesh": -1.15, "parting_N1–H2_Å": 1.03, "bonded": "N to 1 Co and 2 Si"}, "top": {"eV_against_the_top_on_the_structures_mesh": 0.0, "parting_N1–H2_Å": 1.54, "bonded": "N to 1 Co and 2 Si; H to 1 Co"}, "after": {"eV_against_the_top_on_the_structures_mesh": -0.54, "parting_N1–H2_Å": 2.67, "bonded": "N to 2 Co and 2 Si; H to 1 Co"}}, "at_the_top": {"bonds_to_the_slab_Å": {"N1–Si(s)": [1.76, 1.83], "N1–Co(s)": [1.98], "H2–Co(s)": [1.54]}, "bader_charge_e": -1.68, "bader_charges_e": {"N1": -1.71, "H2": 0.03}, "work_function_eV": {"clean": 4.79, "with_it": 4.95}, "d_band_centre_of_the_bonded_atoms_when_clean_eV": -1.05, "largest_move_of_a_slab_atom_Å": 0.2, "wavenumbers_cm-1": "1056i 338 404 502 626 1721", "structure_Å": "N1 0.00 0.00 0.83; H2 1.38 0.23 1.47; Si(s) -0.04 -1.25 -0.51; Si(s) -0.58 1.48 0.06; Co(s) 1.77 0.25 -0.02"}}, "notes_on_the_results": {"doubts": ["N* has a moment, but r²SCAN+rVV10 would make the whole slab a magnet. So that method ran without spin, and its energy includes rev-vdW-DF2's change with spin, of -0.01 eV."]}, "run_times": ["a search for a fragment's poses with the learned potential PET-MAD (98 atoms): 155 s on 16 vCPUs (AMD EPYC).", "a search for a step's saddles with the learned potential PET-MAD (98 atoms): 558 s on 16 vCPUs (AMD EPYC).", "rev-vdW-DF2 search for a saddle and its ends in our DFT code, with the learned potential PET-MAD choosing the steps (98 atoms): 737 s on 16 vCPUs (AMD EPYC).", "rev-vdW-DF2 relaxation of a slab in our DFT code (96 atoms): 26 s on 16 vCPUs (AMD EPYC).", "rev-vdW-DF2 single point on a slab in our DFT code, with a search for lower electronic states, 3 runs (96 to 98 atoms): 20 to 510 s each on 16 vCPUs (AMD EPYC).", "r²SCAN+rVV10 single point on a slab in our DFT code, with a search for lower electronic states, 2 runs (96 to 98 atoms): 140 to 199 s each on 16 vCPUs (AMD EPYC).", "optB88-vdW single point on a slab in our DFT code, with a search for lower electronic states, 2 runs (96 to 98 atoms): 38 to 68 s each on 16 vCPUs (AMD EPYC).", "RPBE single point on a slab in our DFT code, with a search for lower electronic states, 2 runs (96 to 98 atoms): 33 to 64 s each on 16 vCPUs (AMD EPYC).", "searches for saddles and their ends with a learned potential, and not DFT (98 atoms): 14 s on one shared H100.", "rev-vdW-DF2 force constants of an adsorbate by finite differences in our DFT code (98 atoms): 232 s on 16 vCPUs (AMD EPYC)."]}